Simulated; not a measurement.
{"material": "amorphous Hf₁O₁.₇₁N₀.₁₉ on InGaAs₂", "family": "amorphous insulators on silicon, germanium and other cubic channels", "design": {"channel": "InGaAs2", "host": "Hf", "guest": null, "share": 0.4, "nitrogen": 0.1}, "what": "one periodic stack of amorphous Hf₁O₁.₇₁N₀.₁₉ and InGaAs₂(001), with two interfaces", "formula": "Ga24Hf48In24As40N10O93", "method": "A stack is periodic, with two abrupt interfaces on InGaAs₂(001), and has no native oxide, interlayer, hydrogen or fixed charge. Both of the channel's faces end in Ga and In. The insulator has just enough extra anions to take the electrons of the faces' cut bonds. The channel is an unstrained, ordered cell of eight atoms, and not a random alloy. The insulator was melted and quenched between the faces by the learned potential PET-MAD, with every mass set to 25 u, under restraints that keep the channel whole, its back bonds free of anions, the anions apart and the film unpolarised. Then r²SCAN relaxed it for up to about eight steps at one k-point, with the channel's inner planes held, and lined up the two sides by the potentials at their atoms. The insulator's edges are medians over 6 cells of the glass alone, which PET-MAD quenched and r²SCAN relaxed. They are from PBE0 with 1/ε∞ of exact exchange, in one snapshot of PET-MAD's zero-point and 300 K vibrations. The channel's edges are HSE06's at r²SCAN's lattice, with the valence edge raised as spin–orbit coupling raises r²SCAN's. The code is our DFT code, but for the channel's lattice and spin–orbit shift and the glass's ε∞, which are VASP's.", "check_against_measurements": {"summary": "This method failed its check, against internal photoemission from one group on 12 channels and photoemission from seven groups on silicon. Between channels, a change in the insulator's conduction edge over the channel's valence edge was 0.68 eV off (root mean square), where 0.5 was allowed and predicting no change gives 0.70. A change of insulator was 0.69 eV off for electrons, against 0.64, and 0.87 for holes, against 0.92. Without silica, both were about twice as far off as predicting no change. Against internal photoemission, the conduction edges of insulators other than silica lay 0.5 eV too low on silicon, on average, and 0.5 eV too high on germanium. Barriers for holes were 0.7 eV too high on average, and Al₂O₃'s and HfO₂'s on silicon 0.9 to 2.3 eV too high. Nine of the alloy channels weren't compared, SiGe among them. The channel's gap, which the barrier for electrons subtracts, is unchecked, as are the density, the permittivity and the bonds.", "properties": {}}, "caveats": ["The potential feels no long-range field, and it sets where the ions near the interface end up, and so the interface's dipole. Melting eight pairs again in r²SCAN moved their mean barriers by up to 0.7 eV, and the standard errors leave that out.", "A stack has a gap if r²SCAN gives it over 0.3 eV at its one k-point. The others are averaged in, and the mean is unsound if they are the majority.", "By our own rule, a cell is partly crystallised if its cations' strongest Bragg peak is over half a perfect crystal's. Glassy ones have 0.15 to 0.4 of it, and some lie between.", "The hybrid's gaps of these glasses can miss those of real films by about 2 eV either way. Silica's is 9.9 eV against a measured 8.9 (Afanas'ev and Stesmans, 2000)."], "against_photoemission": "This very pair wasn't compared. In the check's HfO₂ on InGaAs₂, the insulator's conduction edge over the channel's valence edge is within 0.1 eV of one group's measured value, and the barrier for holes is 0.55 eV above what follows from that group's gap of the insulator. Nitrogen moves the valence edge, and this design may miss by another amount.", "this_stack": {"electron_barrier_ev": 2.102, "hole_barrier_ev": 2.674, "r2scan_gap_at_one_k_point_ev": 1.48}, "mean_of_all_stacks": {"electron_barrier_ev": 2.69, "hole_barrier_ev": 2.085, "percent_with_a_gap": 100.0}, "partly_crystallised": false, "strongest_bragg_peak_of_the_cations": 0.274, "mean_atom_of_the_channel_faces": {"bonds_to_insulator_anions": 2.0, "bonds_to_insulator_cations": 0.188, "bonds_along_the_face": 0.0, "share_with_under_four_bonds": 0.062}, "largest_force_left_ev_angstrom": 0.077, "quench_ps": 13.8, "structure_from_learned_potential": {"lattice_angstrom": [[11.782, 0.0, 0.0], [0.0, 11.782, 0.0], [0.0, 0.0, 31.218]], "sites_fractional": [["Ga", 0.0288, 0.0208, 0.4741], ["In", 0.2323, 0.229, 0.4559], ["Ga", 0.968, 0.4708, 0.4709], ["In", 0.2859, 0.7649, 0.4644], ["Ga", 0.4659, 0.003, 0.4903], ["In", 0.7815, 0.2458, 0.4684], ["Ga", 0.5281, 0.5146, 0.4738], ["In", 0.7259, 0.7076, 0.4688], ["As", 0.1029, 0.3749, 0.4212], ["As", 0.3909, 0.1087, 0.4233], ["As", 0.1176, 0.8717, 0.4268], ["As", 0.4031, 0.6199, 0.4219], ["As", 0.6112, 0.3562, 0.4279], ["As", 0.8962, 0.1111, 0.422], ["As", 0.6028, 0.8696, 0.4318], ["As", 0.8873, 0.6208, 0.4235], ["Ga", 0.9975, 0.2474, 0.3745], ["In", 0.2468, 0.995, 0.3765], ["Ga", 0.9984, 0.749, 0.3775], ["In", 0.2503, 0.5002, 0.3779], ["Ga", 0.4984, 0.2456, 0.3775], ["In", 0.7401, 0.9871, 0.38], ["Ga", 0.5069, 0.7549, 0.3763], ["In", 0.7434, 0.4921, 0.3794], ["As", 0.1151, 0.125, 0.3302], ["As", 0.385, 0.375, 0.3302], ["As", 0.1151, 0.625, 0.3302], ["As", 0.385, 0.875, 0.3302], ["As", 0.6151, 0.125, 0.3302], ["As", 0.885, 0.375, 0.3302], ["As", 0.6151, 0.625, 0.3302], ["As", 0.885, 0.875, 0.3302], ["Ga", 0.0, 0.0, 0.283], ["In", 0.25, 0.25, 0.283], ["Ga", 0.0, 0.5, 0.283], ["In", 0.25, 0.75, 0.283], ["Ga", 0.5, 0.0, 0.283], ["In", 0.75, 0.25, 0.283], ["Ga", 0.5, 0.5, 0.283], ["In", 0.75, 0.75, 0.283], ["As", 0.1151, 0.375, 0.2359], ["As", 0.385, 0.125, 0.2359], ["As", 0.1151, 0.875, 0.2359], ["As", 0.385, 0.625, 0.2359], ["As", 0.6151, 0.375, 0.2359], ["As", 0.885, 0.125, 0.2359], ["As", 0.6151, 0.875, 0.2359], ["As", 0.885, 0.625, 0.2359], ["Ga", 0.0, 0.25, 0.1887], ["In", 0.25, 0.0, 0.1887], ["Ga", 0.0, 0.75, 0.1887], ["In", 0.25, 0.5, 0.1887], ["Ga", 0.5, 0.25, 0.1887], ["In", 0.75, 0.0, 0.1887], ["Ga", 0.5, 0.75, 0.1887], ["In", 0.75, 0.5, 0.1887], ["As", 0.1151, 0.125, 0.1415], ["As", 0.385, 0.375, 0.1415], ["As", 0.1151, 0.625, 0.1415], ["As", 0.385, 0.875, 0.1415], ["As", 0.6151, 0.125, 0.1415], ["As", 0.885, 0.375, 0.1415], ["As", 0.6151, 0.625, 0.1415], ["As", 0.885, 0.875, 0.1415], ["Ga", 0.0001, 0.0007, 0.0959], ["In", 0.2521, 0.2533, 0.0914], ["Ga", 0.0002, 0.4984, 0.0927], ["In", 0.2559, 0.7477, 0.0947], ["Ga", 0.4963, 0.0034, 0.0939], ["In", 0.7577, 0.2497, 0.0916], ["Ga", 0.506, 0.4948, 0.0937], ["In", 0.7447, 0.7569, 0.0937], ["As", 0.1115, 0.373, 0.0415], ["As", 0.4082, 0.14, 0.0436], ["As", 0.1365, 0.8959, 0.0495], ["As", 0.3932, 0.6239, 0.0482], ["As", 0.6357, 0.3915, 0.044], ["As", 0.8921, 0.1151, 0.0461], ["As", 0.6066, 0.881, 0.0453], ["As", 0.8886, 0.637, 0.0491], ["Ga", 0.0131, 0.2229, 0.9933], ["In", 0.2345, 0.0601, 0.0034], ["Ga", 0.0201, 0.7653, 0.0106], ["In", 0.2441, 0.5211, 0.0013], ["Ga", 0.5565, 0.2512, 0.9931], ["In", 0.7248, 0.0221, 0.9999], ["Ga", 0.5057, 0.7447, 0.9974], ["In", 0.7314, 0.5592, 0.9956], ["O", 0.7044, 0.1048, 0.8647], ["Hf", 0.0485, 0.0933, 0.8348], ["O", 0.563, 0.8693, 0.6269], ["O", 0.8997, 0.8557, 0.7286], ["O", 0.7511, 0.3098, 0.8833], ["O", 0.6191, 0.3149, 0.5539], ["N", 0.1991, 0.176, 0.8504], ["O", 0.42, 0.3103, 0.672], ["O", 0.0806, 0.3867, 0.8933], ["O", 0.8742, 0.3459, 0.7378], ["Hf", 0.6272, 0.0278, 0.6512], ["Hf", 0.4586, 0.4371, 0.9147], ["Hf", 0.6264, 0.2524, 0.8409], ["O", 0.3159, 0.694, 0.5252], ["Hf", 0.933, 0.9143, 0.9053], ["O", 0.8416, 0.1399, 0.7235], ["Hf", 0.624, 0.6915, 0.6484], ["Hf", 0.7399, 0.4466, 0.5398], ["Hf", 0.5151, 0.1083, 0.763], ["O", 0.5018, 0.3632, 0.8543], ["O", 0.9981, 0.7312, 0.7914], ["O", 0.8642, 0.5506, 0.9396], ["O", 0.5263, 0.0991, 0.6959], ["Hf", 0.3514, 0.27, 0.8317], ["Hf", 0.6188, 0.122, 0.5579], ["O", 0.3123, 0.6775, 0.7723], ["O", 0.7756, 0.1486, 0.532], ["O", 0.4618, 0.63, 0.8739], ["O", 0.8858, 0.0513, 0.7957], ["O", 0.3654, 0.7737, 0.5976], ["O", 0.8187, 0.9965, 0.9413], ["O", 0.1935, 0.1427, 0.6393], ["O", 0.4561, 0.326, 0.9588], ["Hf", 0.392, 0.8276, 0.6571], ["O", 0.9511, 0.9076, 0.6005], ["O", 0.5111, 0.7466, 0.7833], ["Hf", 0.8363, 0.2234, 0.7823], ["O", 0.7256, 0.7774, 0.7971], ["O", 0.8325, 0.5933, 0.7718], ["O", 0.2229, 0.5847, 0.5972], ["Hf", 0.651, 0.8199, 0.7395], ["Hf", 0.4373, 0.3231, 0.548], ["O", 0.8743, 0.485, 0.5791], ["O", 0.6683, 0.1689, 0.7845], ["O", 0.2023, 0.8723, 0.7806], ["N", 0.8482, 0.3897, 0.4964], ["Hf", 0.3942, 0.6063, 0.5703], ["O", 0.4394, 0.2666, 0.7658], ["O", 0.3306, 0.4981, 0.7243], ["O", 0.5839, 0.5497, 0.752], ["Hf", 0.2024, 0.542, 0.7691], ["O", 0.9745, 0.7231, 0.8738], ["O", 0.3013, 0.8005, 0.8545], ["Hf", 0.1769, 0.2569, 0.9079], ["Hf", 0.2488, 0.8466, 0.5576], ["N", 0.9711, 0.8026, 0.9546], ["Hf", 0.5489, 0.4257, 0.6519], ["Hf", 0.8798, 0.0592, 0.5706], ["O", 0.7299, 0.9816, 0.5915], ["Hf", 0.7686, 0.4786, 0.8951], ["O", 0.1146, 0.9544, 0.6978], ["N", 0.6581, 0.5666, 0.503], ["N", 0.7725, 0.7489, 0.6138], ["O", 0.7173, 0.9318, 0.6911], ["Hf", 0.1224, 0.7646, 0.8411], ["Hf", 0.4467, 0.6286, 0.7311], ["O", 0.2043, 0.0079, 0.575], ["O", 0.6912, 0.5332, 0.6309], ["O", 0.6234, 0.4756, 0.9246], ["O", 0.042, 0.5133, 0.6427], ["O", 0.7491, 0.7182, 0.6978], ["O", 0.069, 0.924, 0.8564], ["O", 0.0931, 0.604, 0.7179], ["O", 0.062, 0.5295, 0.5116], ["O", 0.4253, 0.4805, 0.5188], ["Hf", 0.3188, 0.3261, 0.7268], ["O", 0.0569, 0.4416, 0.7685], ["Hf", 0.7976, 0.1673, 0.9225], ["O", 0.9708, 0.7273, 0.6664], ["O", 0.3172, 0.3396, 0.8903], ["O", 0.0936, 0.0804, 0.7666], ["O", 0.1436, 0.5756, 0.8275], ["O", 0.1577, 0.8267, 0.6202], ["Hf", 0.1981, 0.1821, 0.5577], ["O", 0.2875, 0.7089, 0.6804], ["O", 0.5558, 0.6834, 0.582], ["O", 0.3907, 0.9834, 0.7666], ["Hf", 0.8651, 0.591, 0.6302], ["N", 0.6648, 0.1646, 0.9652], ["O", 0.262, 0.3786, 0.79], ["O", 0.7256, 0.3633, 0.8002], ["O", 0.1092, 0.6326, 0.9856], ["O", 0.9367, 0.0119, 0.6659], ["O", 0.3408, 0.9133, 0.5052], ["O", 0.4535, 0.4433, 0.5964], ["O", 0.6228, 0.9647, 0.7722], ["Hf", 0.8553, 0.6881, 0.8285], ["O", 0.166, 0.6963, 0.9019], ["N", 0.1437, 0.1646, 0.963], ["Hf", 0.3363, 0.6982, 0.9111], ["Hf", 0.0074, 0.4355, 0.7069], ["Hf", 0.0137, 0.6506, 0.9329], ["Hf", 0.0866, 0.276, 0.6361], ["Hf", 0.8528, 0.8557, 0.6596], ["O", 0.5122, 0.1001, 0.6103], ["O", 0.9952, 0.6638, 0.5876], ["Hf", 0.1425, 0.6687, 0.6493], ["O", 0.5786, 0.872, 0.8562], ["O", 0.9095, 0.2612, 0.9525], ["O", 0.0152, 0.134, 0.5969], ["N", 0.5169, 0.7728, 0.6999], ["O", 0.8223, 0.8634, 0.8603], ["Hf", 0.375, 0.1476, 0.6512], ["O", 0.9339, 0.3215, 0.6577], ["Hf", 0.2308, 0.0091, 0.7382], ["O", 0.126, 0.1276, 0.4987], ["O", 0.9025, 0.5146, 0.8491], ["O", 0.4943, 0.5747, 0.6681], ["O", 0.494, 0.1565, 0.518], ["Hf", 0.3589, 0.8319, 0.7975], ["Hf", 0.952, 0.7967, 0.5517], ["Hf", 0.9579, 0.0124, 0.733], ["O", 0.347, 0.2244, 0.591], ["O", 0.3311, 0.9786, 0.6685], ["O", 0.3361, 0.5438, 0.9404], ["O", 0.9432, 0.9741, 0.5217], ["O", 0.7149, 0.6169, 0.8593], ["O", 0.5809, 0.9586, 0.5315], ["O", 0.7286, 0.1626, 0.6322], ["Hf", 0.9338, 0.6853, 0.7321], ["O", 0.4793, 0.1483, 0.8296], ["O", 0.3999, 0.7885, 0.9564], ["Hf", 0.0742, 0.5021, 0.5723], ["O", 0.1056, 0.8052, 0.5277], ["Hf", 0.7078, 0.962, 0.8307], ["O", 0.9703, 0.2614, 0.8203], ["Hf", 0.6551, 0.8247, 0.5679], ["Hf", 0.5823, 0.7123, 0.8421], ["Hf", 0.7289, 0.4647, 0.7473], ["O", 0.2935, 0.2755, 0.5157], ["Hf", 0.7915, 0.2562, 0.6802], ["O", 0.1544, 0.3449, 0.6916], ["Hf", 0.0995, 0.988, 0.6329], ["O", 0.6248, 0.6774, 0.972], ["N", 0.6692, 0.366, 0.6946], ["O", 0.9499, 0.0889, 0.8868], ["Hf", 0.0351, 0.4251, 0.8347], ["N", 0.1243, 0.3349, 0.5792], ["O", 0.8694, 0.5372, 0.6951], ["O", 0.79, 0.7879, 0.5267], ["O", 0.2933, 0.1575, 0.7148]]}, "structure_after_r2scan": {"lattice_angstrom": [[11.782, 0.0, 0.0], [0.0, 11.782, 0.0], [0.0, 0.0, 31.218]], "sites_fractional": [["Ga", 0.0196, 0.0176, 0.4736], ["In", 0.2215, 0.227, 0.457], ["Ga", 0.9565, 0.4675, 0.4719], ["In", 0.2808, 0.7668, 0.4647], ["Ga", 0.4532, 0.0095, 0.4932], ["In", 0.7703, 0.2431, 0.4693], ["Ga", 0.5181, 0.5145, 0.4749], ["In", 0.715, 0.7056, 0.4696], ["As", 0.0964, 0.3753, 0.4221], ["As", 0.3855, 0.1114, 0.4253], ["As", 0.112, 0.8696, 0.4271], ["As", 0.3989, 0.6221, 0.4222], ["As", 0.6038, 0.3558, 0.4289], ["As", 0.8903, 0.1133, 0.422], ["As", 0.597, 0.8689, 0.4321], ["As", 0.8814, 0.622, 0.4251], ["Ga", 0.9956, 0.2465, 0.3746], ["In", 0.2449, 0.9928, 0.3772], ["Ga", 0.9956, 0.7465, 0.3774], ["In", 0.2476, 0.4984, 0.3786], ["Ga", 0.4956, 0.2443, 0.3773], ["In", 0.738, 0.9851, 0.3805], ["Ga", 0.505, 0.7538, 0.3761], ["In", 0.7412, 0.4909, 0.38], ["As", 0.1151, 0.125, 0.3302], ["As", 0.385, 0.375, 0.3302], ["As", 0.1151, 0.625, 0.3302], ["As", 0.385, 0.875, 0.3302], ["As", 0.6151, 0.125, 0.3302], ["As", 0.885, 0.375, 0.3302], ["As", 0.6151, 0.625, 0.3302], ["As", 0.885, 0.875, 0.3302], ["Ga", 0.0, 0.0, 0.283], ["In", 0.25, 0.25, 0.283], ["Ga", 0.0, 0.5, 0.283], ["In", 0.25, 0.75, 0.283], ["Ga", 0.5, 0.0, 0.283], ["In", 0.75, 0.25, 0.283], ["Ga", 0.5, 0.5, 0.283], ["In", 0.75, 0.75, 0.283], ["As", 0.1151, 0.375, 0.2359], ["As", 0.385, 0.125, 0.2359], ["As", 0.1151, 0.875, 0.2359], ["As", 0.385, 0.625, 0.2359], ["As", 0.6151, 0.375, 0.2359], ["As", 0.885, 0.125, 0.2359], ["As", 0.6151, 0.875, 0.2359], ["As", 0.885, 0.625, 0.2359], ["Ga", 0.0, 0.25, 0.1887], ["In", 0.25, 0.0, 0.1887], ["Ga", 0.0, 0.75, 0.1887], ["In", 0.25, 0.5, 0.1887], ["Ga", 0.5, 0.25, 0.1887], ["In", 0.75, 0.0, 0.1887], ["Ga", 0.5, 0.75, 0.1887], ["In", 0.75, 0.5, 0.1887], ["As", 0.1151, 0.125, 0.1415], ["As", 0.385, 0.375, 0.1415], ["As", 0.1151, 0.625, 0.1415], ["As", 0.385, 0.875, 0.1415], ["As", 0.6151, 0.125, 0.1415], ["As", 0.885, 0.375, 0.1415], ["As", 0.6151, 0.625, 0.1415], ["As", 0.885, 0.875, 0.1415], ["Ga", 0.9995, 0.0004, 0.0957], ["In", 0.2485, 0.256, 0.0915], ["Ga", 0.9981, 0.5004, 0.0933], ["In", 0.2533, 0.7501, 0.0944], ["Ga", 0.4941, 0.005, 0.0941], ["In", 0.7545, 0.2516, 0.0919], ["Ga", 0.5034, 0.4963, 0.0938], ["In", 0.7412, 0.7596, 0.094], ["As", 0.1036, 0.3732, 0.0421], ["As", 0.4029, 0.1414, 0.0445], ["As", 0.1323, 0.8952, 0.0484], ["As", 0.3872, 0.6222, 0.0481], ["As", 0.6312, 0.3922, 0.0444], ["As", 0.8851, 0.1127, 0.0469], ["As", 0.5994, 0.8799, 0.0458], ["As", 0.8843, 0.6372, 0.0504], ["Ga", 0.0021, 0.2218, 0.9949], ["In", 0.2296, 0.0626, 0.0032], ["Ga", 0.0117, 0.7656, 0.0106], ["In", 0.2321, 0.5236, 0.0022], ["Ga", 0.5471, 0.2526, 0.9943], ["In", 0.7163, 0.0216, 0.0005], ["Ga", 0.4966, 0.7431, 0.9975], ["In", 0.7267, 0.5615, 0.9976], ["O", 0.6884, 0.1066, 0.8654], ["Hf", 0.0291, 0.0927, 0.8338], ["O", 0.541, 0.8646, 0.6279], ["O", 0.8749, 0.8562, 0.7287], ["O", 0.7296, 0.3123, 0.8856], ["O", 0.6001, 0.3183, 0.5606], ["N", 0.1777, 0.1755, 0.8501], ["O", 0.3989, 0.3074, 0.6731], ["O", 0.0611, 0.3902, 0.8928], ["O", 0.8494, 0.3453, 0.7379], ["Hf", 0.6001, 0.0241, 0.6526], ["Hf", 0.4391, 0.4348, 0.9158], ["Hf", 0.6059, 0.2533, 0.8424], ["O", 0.2982, 0.694, 0.5252], ["Hf", 0.9172, 0.9137, 0.9053], ["O", 0.8185, 0.1397, 0.7235], ["Hf", 0.5996, 0.6901, 0.6491], ["Hf", 0.7259, 0.4425, 0.5406], ["Hf", 0.4919, 0.1074, 0.7646], ["O", 0.4797, 0.363, 0.8554], ["O", 0.9756, 0.7326, 0.7916], ["O", 0.8465, 0.5496, 0.9407], ["O", 0.5018, 0.0957, 0.6977], ["Hf", 0.3298, 0.2702, 0.8322], ["Hf", 0.6017, 0.1279, 0.5626], ["O", 0.292, 0.674, 0.7741], ["O", 0.7565, 0.1484, 0.5341], ["O", 0.4435, 0.6352, 0.874], ["O", 0.86, 0.0489, 0.7959], ["O", 0.3438, 0.7705, 0.5987], ["O", 0.8066, 0.9984, 0.9419], ["O", 0.1698, 0.1404, 0.6402], ["O", 0.4443, 0.3273, 0.961], ["Hf", 0.3663, 0.825, 0.658], ["O", 0.9318, 0.9019, 0.5993], ["O", 0.4893, 0.75, 0.7839], ["Hf", 0.8133, 0.2232, 0.7823], ["O", 0.7053, 0.7802, 0.7975], ["O", 0.8089, 0.5952, 0.7728], ["O", 0.2004, 0.5846, 0.598], ["Hf", 0.6268, 0.8196, 0.7403], ["Hf", 0.4168, 0.3249, 0.5491], ["O", 0.8571, 0.487, 0.5794], ["O", 0.6453, 0.1692, 0.7857], ["O", 0.1805, 0.8674, 0.7793], ["N", 0.8392, 0.3843, 0.4991], ["Hf", 0.3739, 0.6056, 0.5705], ["O", 0.412, 0.2639, 0.7669], ["O", 0.3078, 0.4966, 0.7249], ["O", 0.5614, 0.5497, 0.756], ["Hf", 0.1792, 0.5414, 0.7684], ["O", 0.9555, 0.7237, 0.8746], ["O", 0.2804, 0.804, 0.8551], ["Hf", 0.1519, 0.2558, 0.9076], ["Hf", 0.2336, 0.8479, 0.5573], ["N", 0.958, 0.8027, 0.9551], ["Hf", 0.5317, 0.4226, 0.6502], ["Hf", 0.8623, 0.0515, 0.5688], ["O", 0.7136, 0.9795, 0.5952], ["Hf", 0.748, 0.4828, 0.8959], ["O", 0.0875, 0.9545, 0.6973], ["N", 0.6481, 0.5652, 0.5049], ["N", 0.7482, 0.7462, 0.6151], ["O", 0.6931, 0.9307, 0.6921], ["Hf", 0.1026, 0.7628, 0.8409], ["Hf", 0.4251, 0.6254, 0.7328], ["O", 0.1885, 0.0076, 0.5765], ["O", 0.6703, 0.5298, 0.6306], ["O", 0.6018, 0.4806, 0.9249], ["O", 0.0177, 0.5132, 0.6435], ["O", 0.7231, 0.7175, 0.6988], ["O", 0.0502, 0.9238, 0.8559], ["O", 0.0686, 0.6037, 0.7181], ["O", 0.0445, 0.533, 0.5131], ["O", 0.4132, 0.482, 0.5193], ["Hf", 0.2946, 0.3249, 0.7268], ["O", 0.0324, 0.4418, 0.7682], ["Hf", 0.7862, 0.1701, 0.9225], ["O", 0.9454, 0.7279, 0.6668], ["O", 0.2964, 0.3322, 0.8931], ["O", 0.0703, 0.0754, 0.7666], ["O", 0.1197, 0.5756, 0.827], ["O", 0.1392, 0.8264, 0.6212], ["Hf", 0.1795, 0.1822, 0.5585], ["O", 0.263, 0.7068, 0.6811], ["O", 0.5347, 0.682, 0.5822], ["O", 0.3657, 0.9861, 0.7688], ["Hf", 0.8428, 0.591, 0.6305], ["N", 0.6558, 0.1657, 0.967], ["O", 0.2374, 0.379, 0.7907], ["O", 0.7038, 0.3636, 0.8013], ["O", 0.0958, 0.6321, 0.9857], ["O", 0.9114, 0.0124, 0.6647], ["O", 0.3306, 0.9147, 0.5073], ["O", 0.4232, 0.4455, 0.598], ["O", 0.5999, 0.9653, 0.7728], ["Hf", 0.835, 0.691, 0.8293], ["O", 0.1489, 0.6939, 0.9016], ["N", 0.1345, 0.1688, 0.9649], ["Hf", 0.3199, 0.6997, 0.9113], ["Hf", 0.983, 0.4347, 0.7067], ["Hf", 0.9988, 0.6497, 0.9328], ["Hf", 0.0605, 0.2711, 0.6363], ["Hf", 0.8281, 0.8566, 0.6587], ["O", 0.4833, 0.0898, 0.6117], ["O", 0.9769, 0.6656, 0.5891], ["Hf", 0.1181, 0.668, 0.6491], ["O", 0.5639, 0.8756, 0.8572], ["O", 0.9006, 0.2602, 0.9532], ["O", 0.9936, 0.1302, 0.5957], ["N", 0.4916, 0.7698, 0.7007], ["O", 0.8041, 0.8647, 0.8606], ["Hf", 0.3514, 0.1466, 0.6522], ["O", 0.9077, 0.3196, 0.6576], ["Hf", 0.2084, 0.0061, 0.7369], ["O", 0.115, 0.1244, 0.4993], ["O", 0.8815, 0.5157, 0.8497], ["O", 0.4784, 0.5673, 0.671], ["O", 0.478, 0.1633, 0.5219], ["Hf", 0.336, 0.8322, 0.7978], ["Hf", 0.9386, 0.7927, 0.55], ["Hf", 0.934, 0.0114, 0.7319], ["O", 0.3264, 0.2254, 0.5926], ["O", 0.306, 0.9753, 0.6726], ["O", 0.3202, 0.5449, 0.9409], ["O", 0.9281, 0.9702, 0.52], ["O", 0.6961, 0.6234, 0.8616], ["O", 0.5662, 0.9641, 0.5343], ["O", 0.6905, 0.1669, 0.6333], ["Hf", 0.9095, 0.6859, 0.7325], ["O", 0.4584, 0.1495, 0.8312], ["O", 0.3874, 0.7849, 0.9573], ["Hf", 0.0536, 0.5005, 0.573], ["O", 0.0919, 0.8062, 0.5278], ["Hf", 0.6929, 0.9655, 0.8299], ["O", 0.9477, 0.26, 0.8201], ["Hf", 0.6359, 0.8239, 0.5685], ["Hf", 0.5642, 0.7175, 0.8423], ["Hf", 0.7065, 0.4656, 0.7481], ["O", 0.2736, 0.2795, 0.5174], ["Hf", 0.7656, 0.2549, 0.6802], ["O", 0.1279, 0.3419, 0.6921], ["Hf", 0.0777, 0.9852, 0.6322], ["O", 0.6232, 0.6834, 0.9751], ["N", 0.6452, 0.3655, 0.6965], ["O", 0.9361, 0.091, 0.8875], ["Hf", 0.013, 0.4256, 0.8342], ["N", 0.1017, 0.3333, 0.5806], ["O", 0.845, 0.5373, 0.6959], ["O", 0.7723, 0.7884, 0.5283], ["O", 0.2665, 0.1573, 0.7155]]}, "definitions": "The barrier for holes is the channel's valence edge less the insulator's, and that for electrons is the insulator's conduction edge less the channel's. By our own rule, the glass's valence edge passes over one filled level for every 20 anions, which in oxides usually puts it 0.2 to 0.7 eV under the highest, and with nitrogen can put it further. Its conduction edge passes over up to as many empty levels that are spread over fewer than ten atoms.", "run_times": ["r²SCAN and HSE06 on the channel's crystal in our DFT code (8 atoms): 279 s on 16 vCPUs (AMD EPYC).", "melt, quench and vibrations of the glass with PET-MAD, 6 runs (99 atoms): 1,754 to 2,446 s each on 4 vCPUs (AMD EPYC).", "r²SCAN relaxation of the glass in our DFT code, 6 runs (99 atoms): 129 to 827 s each on 16 vCPUs (AMD EPYC, Intel Xeon).", "levels of the glass in our DFT code, once with HSE06 and twice with dielectric-dependent PBE0, 6 runs (99 atoms): 423 to 873 s each on 16 vCPUs (AMD EPYC, Intel Xeon).", "melt and quench of the insulator on the channel with PET-MAD, 10 runs (239 atoms): 959 to 1,189 s each on 16 vCPUs (AMD EPYC, Intel Xeon).", "r²SCAN relaxation of the stack in our DFT code, 10 runs (239 atoms): 386 to 978 s each on 16 vCPUs (AMD EPYC, Intel Xeon)."]}